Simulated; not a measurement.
{"formula": "YAu3", "space_group": "P6_3/mmc", "property": "band gap", "method": {"name": "HSE06, without phonons or spin–orbit coupling", "program": "dft", "known_error": "In our tests HSE06 closed several narrow gaps, of up to 0.3 eV, and an optical one of 0.75 eV. A zero can also be false where the real crystal has a lower symmetry."}, "values": {"band_gap_eV": 0.0, "band_gap_with_spin_orbit_eV": null}, "structure": {"cell": {"a": 6.227, "c": 4.779}, "sites": [["Y", "2c", "1/3", "2/3", 0.25], ["Au", "6h", 0.8402, 0.6804, 0.25]], "relaxed_in": "r²SCAN", "starting_structure": "a calculated one from the Alexandria database"}, "ground_state": {"method": "r²SCAN", "program": "dft", "energy_above_hull_meV_per_atom": 36, "band_gap_eV": 0.0, "band_gap_with_spin_orbit_eV": 0.0, "magnetic_order": "none"}, "notes_on_the_results": {"notes": ["HSE06 with spin–orbit coupling wasn't run, since so plain a metal would have no gap with it either.", "The remaining notes are on the crystal's structure and ground state.", "The crystal lies 36 meV per atom above another structure of this formula, one from the Materials Project in space group Pmmn."]}, "run_times": {"this_property": ["HSE06 single point with band energies (8 atoms, 150 k-points, bands at 7 k-points): 48 s on 16 vCPUs (Intel Xeon)."]}}